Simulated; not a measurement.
{"formula": "Tl4CdI6", "space_group": "P4/mnc", "property": "an insulator's gap by GW with its levels iterated, and r²SCAN's screening held", "method": {"name": "evGW₀, starting from the crystal as relaxed in r²SCAN+rVV10", "program": "VASP 6.6.1; our DFT code", "as_run": ["evGW₀, by VASP on top of our DFT code's G₀W₀, on the structure that r²SCAN+rVV10 relaxed in our DFT code, without spin–orbit coupling or phonons. The levels in G are iterated, while the orbitals and the screening stay r²SCAN's."], "by_quantity": ["band gap, least direct gap: evGW₀"], "in_general": "The quasiparticle levels are put back into the Green's function until they reproduce themselves, while the orbitals and the screening stay r²SCAN's. That suits s and p semiconductors, and fails where r²SCAN's bands are poor. Spin–orbit coupling and phonons are left out. On nine simple solids it missed measured gaps, with phonons' effect removed, by 0.1 eV on average and 0.4 at worst. Our DFT code calculates the first step and VASP the further cycles. Our own scripts extrapolate the first step in plane waves and k-points, add the cycles' change, and interpolate onto denser bands."}, "notes": ["evGW₀, by VASP on top of our DFT code's G₀W₀, on the structure that r²SCAN+rVV10 relaxed in our DFT code, without spin–orbit coupling or phonons. The levels in G are iterated, while the orbitals and the screening stay r²SCAN's."], "structure": {"cell": {"a": 9.102, "c": 9.706}, "sites": [["Tl", "8g", 0.1457, 0.6457, 0.25], ["Cd", "2a", 0, 0, 0], ["I", "4e", 0, 0, 0.2933], ["I", "8h", 0.1417, 0.3122, 0]], "relaxed_in": "r²SCAN+rVV10", "starting_structure": "a measured one from the Crystallography Open Database"}, "values": {"band_gap_by_evGW₀_in_eV": 3.43, "least_direct_gap_by_evGW₀_in_eV": 3.43}, "notes_on_the_results": {"notes": ["Band gap by evGW₀: 3.43 eV, direct, at Γ.", "Between the two edge states r²SCAN gives a gap of 2.37 eV, one step of GW from it gives 3.30 and evGW₀ gives 3.43.", "One step keeps only the share Z of the correction, 0.78 at the top and 0.81 at the bottom, and iterating the levels restores part of the rest.", "Convergence: the first step is our DFT code's, extrapolated in its k-mesh and basis, with a remainder that is fitted to higher cutoffs in small cells. What the cycles add to it is VASP's, on 2 k-points with the screening cut off at 100 eV. The numerical error is about ±0.08 eV, its largest part from the first step's extrapolations.", "Spin–orbit coupling narrows r²SCAN's gap by 0.39 eV, which isn't included."], "on_the_method": {"caveats": ["The numerical error is about ±0.08 eV, its largest part from the first step's extrapolations."], "uncertainty_of_the_calculation": {"band gap": "0.08 eV"}}}, "run_times": {"this_calculation": ["Our DFT code, G₀W₀@r²SCAN quasiparticle energies with their ground state, 2 runs (22 atoms): 23 s (1 k-point, 2,171 bands, 105 eV screening cutoff) and 37 s (4 k-points, 2,000 bands, 100 eV screening cutoff) on 16 vCPUs.", "Our DFT code, G₀W₀@r²SCAN quasiparticle energies with their ground state, 3 runs (22 atoms): from 46 s (2×2×2 k-mesh, 2,000 bands, 100 eV screening cutoff) to 4.5 min (1 k-point, 7,861 bands, 260 eV screening cutoff) on 60 vCPUs (AMD EPYC), summing to 6.3 min.", "Our DFT code, G₀W₀@r²SCAN quasiparticle energies with their ground state (22 atoms, 1 k-point, 2,000 bands, 100 eV screening cutoff): 66 s on 4 vCPUs (AMD EPYC).", "Our DFT code, r²SCAN single point, 2 runs (22 atoms): 15 s (3×3×3 k-mesh) and 28 s (54 k-points) on 4 vCPUs (AMD EPYC).", "Our DFT code, r²SCAN single point with band energies (22 atoms, 3×3×3 k-mesh, bands at 52 k-points): 17 s on 16 vCPUs (AMD EPYC).", "Our DFT code, r²SCAN single point with band energies (22 atoms, 3×3×3 k-mesh, bands at 5 k-points): 17 s on 4 vCPUs (AMD EPYC).", "Our DFT code, r²SCAN+SOC single point with band energies (22 atoms, 3×3×3 k-mesh, with a search for the band edges over many further k-points): 61 s on 16 vCPUs (AMD EPYC)."]}}